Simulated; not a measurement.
{"formula": "C4H2O4Pb", "space_group": "P2_1/c", "property": "orbital make-up of the electronic states", "method": {"name": "r²SCAN+rVV10, with Löwdin's projections of the states", "program": "our DFT code", "known_error": "In our tests on 61 crystals, our DFT code and VASP agreed within 0.05 eV on a centre and 1 point on a share nine times in ten, but another choice of orbitals often changes a share by 10 to 60% of itself, and typically moves a centre by 0.1 eV, or by 0.3 for an early metal's d and 0.7 for a metal's p."}, "notes": ["Our DFT code projects the states on free atoms' orbitals, made orthogonal by Löwdin's method, and our own script averages over energy, so counts and shares are approximate.", "A shell's centre is the mean energy of the middle 80% of its filled states, over all its element's atoms, and its marks are the means around their 10% and 90% points. Its count includes its share of the bonds, so a formally empty shell has one too.", "What a shell has below the lowest energy that is counted, as in the 2s bands of N, O and F, is left out, so its count can be short.", "Energies are from the valence-band top, and states are counted down to −12 eV, or −17 for Pb 6s. A shell may have gaps between its marks, so its centre is a mean and needn't be a level. Weight in a distant band can pull a mark far out, and the centre too.", "The shares of the highest filled and the lowest empty state are means over any states that are degenerate with them. Those within 0.3 eV can differ, since a flatter band nearby can outweigh that state.", "The rest of the states lies in shells that aren't named, such as most elements' outer s, or in no orbital, as between the atoms.", "These states are calculated without spin–orbit coupling, which would split Pb 6p.", "The remaining notes are on the crystal's structure and ground state.", "The gap in r²SCAN+rVV10 is typically 20 to 30% too narrow, by our tests."], "structure": {"cell": {"a": 9.682, "b": 6.851, "c": 8.215, "beta": 110.54}, "sites": [["Pb", "4e", 0.0885, 0.185, 0.3969], ["H", "4e", 0.4342, 0.7238, 0.493], ["H", "4e", 0.516, 0.5681, 0.7763], ["C", "4e", 0.2022, 0.6356, 0.4053], ["C", "4e", 0.301, 0.0468, 0.259], ["C", "4e", 0.3559, 0.6412, 0.5336], ["C", "4e", 0.4021, 0.557, 0.6903], ["O", "4e", 0.1184, 0.721, 0.8951], ["O", "4e", 0.1643, 0.0081, 0.8006], ["O", "4e", 0.1656, 0.068, 0.1592], ["O", "4e", 0.3456, 0.1073, 0.4131]], "relaxed_in": "r²SCAN+rVV10", "starting_structure": "a measured one from the Crystallography Open Database"}, "values": {"filled_shells": {"Pb 6s": {"electrons_per_atom": 1.9, "centre_eV": -5.02, "lower_mark_eV": -8.1, "upper_mark_eV": -0.3}, "Pb 6p": {"electrons_per_atom": 0.9, "centre_eV": -3.49, "lower_mark_eV": -7.6, "upper_mark_eV": -0.7}, "H 1s": {"electrons_per_atom": 0.7, "centre_eV": -5.5, "lower_mark_eV": -9.7, "upper_mark_eV": -2.8}, "C 2p": {"electrons_per_atom": 2.4, "centre_eV": -5.01, "lower_mark_eV": -9.7, "upper_mark_eV": -1.0}, "O 2p": {"electrons_per_atom": 4.7, "centre_eV": -3.17, "lower_mark_eV": -7.1, "upper_mark_eV": -0.6}}, "shares_within_0.3_eV_of_the_valence_band_top_percent": {"O 2p": 65, "Pb 6s": 15, "C 2p": 12, "Pb 6p": 4, "H 1s": 1, "the rest": 3}, "shares_within_0.3_eV_of_the_conduction_band_bottom_percent": {"C 2p": 66, "O 2p": 17, "Pb 6p": 12, "the rest": 5}, "shares_of_the_highest_filled_state_percent": {"O 2p": 64, "Pb 6s": 19, "C 2p": 10, "Pb 6p": 3, "H 1s": 2, "the rest": 3}, "shares_of_the_lowest_empty_state_percent": {"C 2p": 62, "O 2p": 17, "Pb 6p": 15, "the rest": 5}}, "ground_state": {"method": "r²SCAN+rVV10", "program": "our DFT code", "energy_above_hull_meV_per_atom": 207, "magnetic_order": "none"}, "run_times": {"this_property": ["Our DFT code, r²SCAN+rVV10 single point with density of states (44 atoms, 48 k-points, 384-point k-mesh for the density of states): 96 s on 16 vCPUs (AMD EPYC)."]}}